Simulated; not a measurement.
{"material": "amorphous Ge₂₃Si₅Te₆₂Se₁₀", "nominal_atomic_percent": {"Ge": 23.0, "Se": 10.0, "Si": 5.0, "Te": 62.0}, "how_its_cells_were_made": "A learned potential (a NEP) cooled 6 melts of about 100 atoms (starting temperature 1200 K) at 0.7 K/ps, under 0.3 GPa, and another, PET-MAD, annealed them. VASP, in r²SCAN+rVV10 without spin, then relaxed each glass's atoms and volume at 0 K. The melts were cooled under a load, which was chosen to bring six trial glasses near their measured densities. So fast a quench leaves more disorder than a real glass has, and the composition may really crystallise or unmix.", "cells": 6, "density": {"method": "The volume that VASP's r²SCAN+rVV10 gave after the learned potential's quench.", "known_error": "It was about 4% under the measured density in 32 chalcogenide glasses and films.", "g_per_cm3": 5.12}, "thermal_conductivity": {"method": "Calculated by the harmonic theory of Allen and Feldman, in r²SCAN+rVV10 without spin, by our plane-wave PAW DFT code. That relaxed each cell's atoms again at its volume, to 0.003 eV/Å, and found its force constants by perturbation theory, at 300 eV and Γ. They were interpolated to 4×4×4 wavevectors, with the long-ranged forces of the Born charges. Those forces are left out in cells 4 and 5, and the levels there are smeared by 0.05 eV. A mode's diffusivity sums its couplings to the others by the heat flux, and we gave that sum's delta function a Gaussian's standard deviation of 0.29 to 0.3 meV, which is four spacings of the lower half of the modes. The modes have Bose–Einstein statistics, and the structure is frozen at every temperature. Anharmonicity, the long free paths of sound waves, any electrons' heat and a film's interfaces are left out.", "known_error": "It usually reads low, and it failed its check on changes. For about 35 chalcogenide glasses and films at room temperature, it gave a median of about 0.75 of the measured value, and 0.6 to 1.15 for eight in ten. Most bulk selenides read about 0.7, as did Ge₂Sb₂Te₅, the best-measured film, while one laboratory's films and two Te-rich glasses mostly read high. It followed the changes among bulk Ge–Ga–Se glasses, but among like tellurides it did worse than assuming none. Other temperatures are unchecked, and many such glasses soften or crystallise below 600 K.", "numerical_tests": "In tests on about ten chalcogenide cells, another k-point moved the value at 300 K by up to 4%, and the recommended 500 eV by about 1% at most. Leaving out the Born charges' forces lowered it by 2 to 6%. VASP's force constants, with our own sum, gave 7% more in one cell. Twice the atoms moved GeSe₂'s by −1 ± 3%.", "cautions": ["Some of these results are doubtful; see the notes after them."], "at_300_k_w_per_m_k": 0.121, "its_standard_error_over_the_cells": 0.003, "by_cell_at_300_k_w_per_m_k": {"1": 0.119, "2": 0.115, "3": 0.125, "4": 0.115, "5": 0.133, "6": 0.118}, "thermal_diffusivity_at_300_k_mm2_per_s": 0.104, "by_temperature_w_per_m_k": {"100 K": 0.114, "150 K": 0.118, "200 K": 0.12, "250 K": 0.12, "300 K": 0.121, "400 K": 0.121, "500 K": 0.121, "600 K": 0.121}, "notes_on_the_results": {"cautions": ["In cell 5, some interpolated modes away from Γ are imaginary, and are left out.", "Cell 4: Its response to a field was very uneven, or off by over 10% by the program's estimate, so it was run again without the field."]}}, "minimum_thermal_conductivity": {"method": "Cahill and Pohl's formula, for comparison, with the speeds of sound from Voigt's averages of VASP's r²SCAN+rVV10 elastic constants. For those a learned potential proposed how the ions follow a strain.", "known_error": "It reads high. For about 35 chalcogenides, the value at 300 K was a median 1.3 times the measured one, and 1.1 to 2.1 for eight in ten. Such cells' Young's moduli average about 14% under the measured ones, so the speeds are probably a little low.", "longitudinal_and_transverse_speeds_km_per_s": [2.19, 1.22], "at_300_k_w_per_m_k": 0.24, "at_high_temperature_w_per_m_k": 0.25}, "thermodynamics": {"method": "Our harmonic sums over the same r²SCAN+rVV10 modes of our DFT code, at constant volume.", "known_error": "They weren't checked against measurements. They leave out anharmonicity, expansion, the glass transition and the configurational entropy.", "heat_capacity_j_per_g_k": {"100 K": 0.18, "150 K": 0.205, "200 K": 0.217, "250 K": 0.224, "300 K": 0.228, "400 K": 0.232, "500 K": 0.234, "600 K": 0.235}, "vibrational_entropy_at_300_k_j_per_k_and_mole_of_atoms": 45.8, "zero_point_energy_mev_per_atom": 22.7}, "vibrations": {"method": "Our sums over the same harmonic r²SCAN+rVV10 modes and Allen–Feldman diffusivities of our DFT code, with the cells pooled. A participation ratio is 1 where all atoms share a mode's energy equally.", "known_error": "They weren't checked against measurements. In four cells of various glasses, VASP's wavenumbers agreed within about 5 cm⁻¹ (root mean square). So small a cell describes the lowest band poorly, and overstates a localised mode's participation ratio.", "columns": ["per cent of the modes", "their mean diffusivity in mm²/s", "per cent of the conductivity at 300 K", "their mean participation ratio at Γ", "per cent of the infrared intensity at Γ, by the Born charges of cells 1, 2, 3 and 6"], "by_wavenumber_per_cm": {"0 to 50": [21.6, 0.26, 56.4, 0.42, 4.6], "50 to 100": [32.5, 0.116, 37.4, 0.4, 13.7], "100 to 150": [13.5, 0.025, 3.3, 0.14, 14.1], "150 to 200": [12.3, 0.011, 1.3, 0.08, 13.7], "200 to 250": [12.6, 0.012, 1.4, 0.07, 23.6], "250 to 300": [2.7, 0.002, 0.1, 0.03, 5.4], "300 to 350": [1.2, 0.001, 0.0, 0.02, 5.1], "350 to 400": [2.3, 0.004, 0.1, 0.02, 12.6], "400 to 450": [1.2, 0.003, 0.0, 0.02, 6.8], "450 to 500": [0.1, 0.0, 0.0, 0.03, 0.3]}}, "dielectric_response": {"method": "Perturbation theory in r²SCAN+rVV10 by our DFT code, on one shifted k-point, with the ions' part from the harmonic modes at Γ. One soft mode can dominate that part in a cell, so these are medians over cells 1, 2, 3 and 6.", "known_error": "These weren't checked against measurements, and defect levels in a quenched cell's gap can inflate them. In 99 chalcogenide cells the electronic constant was a median 6% above that of a method in VASP, and the static one 9%. In cells 1, 2, 3 and 6, the program warned that the k-points may be too few for this response.", "electronic_dielectric_constant": 12.8, "static_dielectric_constant": 19.8, "mean_born_charges_e": {"Ge": 2.12, "Se": -1.63, "Si": 2.29, "Te": -0.7}}, "run_times": ["r²SCAN+rVV10 relaxation, perturbation theory with a field and Allen–Feldman sums in our DFT code, 5 runs (100 atoms): 2,834 to 3,100 s each on 16 vCPUs (AMD EPYC).", "r²SCAN+rVV10 relaxation, perturbation theory and Allen–Feldman sums in our DFT code, 2 runs (100 atoms): 2,958 to 2,985 s each on 16 vCPUs (AMD EPYC)."]}